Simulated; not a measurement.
{"formula": "Ti3Si", "space_group": "Pmmn", "property": "orbital make-up of the electronic states", "method": {"name": "r²SCAN, with Löwdin's projections of the states", "program": "our DFT code", "known_error": "In our tests on 61 crystals, our DFT code and VASP agreed within 0.05 eV on a centre and 1 point on a share nine times in ten, but another choice of orbitals often changes a share by 10 to 60% of itself, and typically moves a centre by 0.1 eV, or by 0.3 for an early metal's d and 0.7 for a metal's p."}, "notes": ["Our DFT code projects the states on free atoms' orbitals, made orthogonal by Löwdin's method, and our own script averages over energy, so counts and shares are approximate.", "A shell's centre is the mean energy of the middle 80% of its filled states, over all its element's atoms, and its marks are the means around their 10% and 90% points. Its count includes its share of the bonds, so a formally empty shell has one too.", "Energies are from the Fermi level, and states are counted down to −17 eV. A shell may have gaps between its marks, so its centre is a mean and needn't be a level. Weight in a distant band can pull a mark far out, and the centre too.", "Densities of states are of both spins, and are converged to about 5%, except beside narrow peaks and in dips. Those at the Fermi level are averaged over about 0.1 eV, so beside a steep edge they take in its tail.", "The rest of the states lies in shells that aren't named, such as most elements' outer s, or in no orbital, as between the atoms. Most metals' empty p shells aren't projected on, so their neighbours' counts and shares take in part of that weight."], "values": {"filled_shells": {"Ti 3d": {"electrons_per_atom": 3.0, "centre_eV": -1.52, "lower_mark_eV": -3.9, "upper_mark_eV": -0.3}, "Si 3p": {"electrons_per_atom": 3.2, "centre_eV": -3.41, "lower_mark_eV": -4.9, "upper_mark_eV": -1.7}}, "states_at_the_fermi_level_per_eV_per_atom": 0.61, "mean_states_per_eV_per_atom_in_ranges_from_the_fermi_level": {"−1.5 to 0 eV": 0.99, "−0.3 to 0 eV": 0.74, "0 to 0.3 eV": 0.74, "0 to 1.5 eV": 1.04}, "shares_at_the_fermi_level_percent": {"Ti 3d": 92, "Si 3p": 3, "the rest": 6}, "states_at_the_fermi_level_per_eV_per_atom_of_its_element": {"Ti 3d": 0.74, "Si 3p": 0.067}}, "structure": {"origin_choice": 2, "cell": {"a": 4.475, "b": 5.398, "c": 5.113}, "sites": [["Ti", "2a", 0.25, 0.25, 0.1188], ["Ti", "4e", 0.25, 0.0029, 0.6495], ["Si", "2b", 0.25, 0.75, 0.1745]], "relaxed_in": "r²SCAN", "starting_structure": "a calculated one from the Open Quantum Materials Database"}, "ground_state": {"method": "r²SCAN", "program": "our DFT code", "energy_above_hull_meV_per_atom": 56, "magnetic_order": "none"}, "notes_on_the_results": {"notes": ["Within 1.5 eV of the Fermi level the density of states, per eV and atom and averaged over about 0.1 eV, is highest (1.34) at −0.60 eV. It stays above half of that from −1.83 to −0.08 eV, which reaches beyond those 1.5 eV. Within 1.5 eV of the Fermi level it is lowest (0.57) at +0.05 eV.", "The remaining notes are on the crystal's structure and ground state.", "Another structure of this formula, one from the Materials Project in space group P4_2/n, lies 48 meV per atom below the crystal."]}, "run_times": {"this_property": ["Our DFT code, r²SCAN single point with density of states (8 atoms, 392 k-points, 2,340-point k-mesh for the density of states): 18 s on 16 vCPUs (AMD EPYC)."]}}